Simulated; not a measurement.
{"formula": "Y3In", "space_group": "P6_3/mmc", "property": "relaxed structure and formation energy", "method": {"name": "r²SCAN", "program": "dft", "known_error": "On alloys and other crystals with few anions or none in our tests, it missed measured formation enthalpies by 0.05 eV per atom and volumes by 1.5% on average. Its competing phases and elements may have used any of our builds. Put on one zero, their energies agreed within 0.13 meV per atom in nine of ten, but about one magnetic run in fifty ended in another state."}, "notes": ["A learned potential took the relaxation's first steps, and DFT finished it. No distortion of lower symmetry was looked for, except any that an order of spins or orbitals brings, so the crystal may be unstable against one.", "The hull is built from a list of measured and predicted phases of these elements, in the same method. Most of those were relaxed by a learned potential and then loosely by DFT, which in a few left the potential's cell as it was.", "In our tests the cohesive energies of 22 transition metals missed by 0.4 eV per atom on average, and a compound carries its elements' errors in proportion.", "The states at the Fermi level are averaged over about 0.1 eV.", "The formation energy is relative to hcp Y (ferromagnetic in r²SCAN, unlike the real metal; the moments lower that metal by about 40 meV per Y atom) and tetragonal In.", "The relaxed crystal is itself among the listed phases, one from the Materials Project.", "r²SCAN can give a metal moments that are too large, or that the real one lacks, and can choose the wrong order."], "caution": "Some of these results are doubtful; see the notes after them.", "structure": {"cell": {"a": 6.908, "c": 5.647}, "sites": [["Y", "6h", 0.8287, 0.6574, 0.25], ["In", "2c", "1/3", "2/3", 0.25]], "relaxed_in": "r²SCAN", "before_relaxation": {"source": "a calculated one from the Materials Project", "space_group": "P6_3/mmc", "cell": {"a": 6.907, "c": 5.658}, "sites": [["Y", "6h", 0.8287, 0.6574, 0.25], ["In", "2c", "1/3", "2/3", 0.25]]}}, "values": {"formation_energy_eV_per_atom": -0.351, "energy_above_hull_meV_per_atom": 20, "cohesive_energy_eV_per_atom": 4.04, "band_gap_eV": 0.0, "states_at_fermi_level_per_eV_per_atom": 0.76, "unenhanced_sommerfeld_coefficient_mJ_per_K2_per_mol_of_atoms": 1.79, "density_g_per_cm3": 5.43, "volume_Å3_per_atom": 29.17, "magnetic_order": "ferromagnetic", "kind_of_order_is_decided_in_this_method": true, "net_moment_μB_per_formula_unit": 1.81, "dimensions_of_bonding": 3, "is_polar": false, "nearest_neighbours_Å": {"Y–Y": 3.36, "Y–In": 3.42}, "neighbours": {"Y": "8 Y (2 at 3.36, 4 at 3.49 and 2 at 3.55 Å) and 4 In (2 at 3.42 and 2 at 3.45 Å) [anticuboctahedron]", "In": "12 Y (6 at 3.42 and 6 at 3.45 Å) [anticuboctahedron]"}, "lowest_mixture_of_other_formulas": [{"formula": "Y2In", "space_group": "P6_3/mmc", "share_of_atoms": 0.75, "formation_energy_eV_per_atom": -0.495, "structure_is_from": "the Materials Project"}, {"formula": "Y", "share_of_atoms": 0.25}], "energy_above_that_mixture_meV_per_atom": 20}, "notes_on_the_results": {"notes": ["Learned potentials relaxed some other structures of this formula and put them higher, and DFT didn't calculate them, so one may still be lower. The nearest is in space group Pm-3m, and is estimated to lie about 20 meV per atom higher."]}, "run_times": {"relaxation_and_ground_state": ["The learned potential PET-MAD, first guess at the structure, which DFT may not use (8 atoms): 13 s on 4 vCPUs (Intel Xeon).", "r²SCAN single point, 12 runs: from 9 s (8 atoms, 288 k-points, spin-polarised, light settings) to 96 s (16 atoms, 288 k-points, spin-polarised) on 4 vCPUs, summing to 7.2 min.", "r²SCAN relaxation (8 atoms, 252 k-points, spin-polarised, 4 steps): 15 s on 16 vCPUs (Intel Xeon).", "r²SCAN relaxation (16 atoms, 80 k-points, spin-polarised, 4 steps): 52 s on 4 vCPUs (Intel Xeon 6975P-C).", "r²SCAN single point, 2 runs (8 atoms, 252 k-points, spin-polarised, light settings): 46 s to 3.2 min each on 4 vCPUs.", "r²SCAN single point with band energies (8 atoms, 576 k-points, bands at 106 k-points, spin-polarised): 37 s on 4 vCPUs (Intel Xeon 6975P-C).", "Together these used 55 vCPU-minutes."]}}